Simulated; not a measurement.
{"formula": "C10H6CuN4NiS4", "space_group": "P4_2/mmc", "property": "magnetic ordering temperature, exchange couplings and magnons", "method": {"name": "r²SCAN+rVV10 fit to collinear orders' energies, with a classical Monte Carlo", "program": "The DFT code and UppASD 6.0.2", "known_error": "Our tests had too few crystals with such spins to give its error."}, "notes": ["The couplings are from the energies of collinear orders, with the relaxed crystal held. 9 runs were made, in cells of up to 104 atoms. The k-meshes have 16 to 32 points.", "The magnons are from linear spin-wave theory without anisotropy.", "This fit gave KCuF₃ five times its measured temperature, so with spins on Cu its temperatures may be far too high.", "The Curie–Weiss temperature is much rougher than an ordering temperature, and can have the wrong sign where couplings compete.", "A coupling's neighbours are the number of such pairs that an atom of its first site has, on average.", "With the same couplings, quantum spins S would have mean-field and Curie–Weiss temperatures (S + 1)/S times as large as these classical ones.", "The remaining notes are on the crystal's structure and ground state.", "r²SCAN+rVV10 can choose the wrong magnetic order, or give one to a crystal that really has none."], "caution": "Some of these results are doubtful; see the notes after them.", "values": {"neel_temperature_K": 8.3, "mean_field_temperature_K": 13, "curie_weiss_temperature_K": -13, "model_keeps_the_order": true, "magnon_bandwidth_meV": 6.9, "fastest_magnon_speed_km_per_s": 4.9, "slowest_magnon_speed_km_per_s": 2.1, "mean_spins_with_what_they_induce_μB": {"Cu": 1.0}, "chief_couplings": [{"pair": "Cu–Cu", "distance_Å": 6.78, "neighbours": 4, "spins": "opposed", "J_meV": -0.8}, {"pair": "Cu–Cu", "distance_Å": 8.06, "neighbours": 2, "spins": "opposed", "J_meV": -0.11}]}, "structure": {"cell": {"a": 6.777, "c": 16.115}, "sites": [["Cu", "2e", 0, 0, 0.25], ["Ni", "2c", 0, 0.5, 0], ["C", "4h", 0.5, 0.5, 0.2127], ["C", "8o", 0, 0.3948, 0.1859], ["C", "8o", 0, 0.3986, 0.3291], ["N", "8o", 0, 0.2957, 0.2575], ["H", "4h", 0.5, 0.5, 0.1465], ["H", "8o", 0, 0.3148, 0.3861], ["S", "8o", 0, 0.2725, 0.093]], "relaxed_in": "r²SCAN+rVV10", "starting_structure": "a measured one from the Crystallography Open Database"}, "ground_state": {"method": "r²SCAN+rVV10", "program": "dft", "energy_above_hull_meV_per_atom": 326, "magnetic_order": "antiferromagnetic"}, "notes_on_the_results": {"notes": ["They are fitted to E = −Σ J e·e over pairs of unit vectors, so a positive J favours parallel spins. There are 2 couplings, out to 8.1 Å, which take in those of longer bonds. The fit misses the energies by 0.11 meV per spin, where those energies span 3.5 meV per spin. So large a misfit could hide weak couplings that matter, so the results are rough.", "All of one atom's couplings add up to: Cu +3.43 meV. In such a sum each counts as positive where it favours this order. In the model, parallel spins lie 3.4 meV per spin above this order, with the structure held.", "In the model this order is stable against every small turn, so no spiral, canting or other order lies lower.", "The remaining notes are on the crystal's structure and ground state.", "Calculated moments can open a gap as narrow as this crystal's in one that is really a metal, as r²SCAN's do in TaSe₂, though a real gap may also be wider."]}, "run_times": {"this_property": ["r²SCAN+rVV10 single point, 9 runs (spin-polarised): from 19 s (52 atoms, 32 k-points) to 64 s (104 atoms, 3×3×3 k-mesh) on 16 vCPUs, summing to 5.9 min.", "UppASD, classical Heisenberg Monte Carlo temperature scan with the model's ground state and spin waves (4 spins and 12 couplings per cell, supercells of some thousands of spins): 16 s on 16 vCPUs (Intel Xeon).", "Together these used 99 vCPU-minutes."]}}